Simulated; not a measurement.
{"formula": "Ni2TaAl", "space_group": "Fm-3m", "property": "relaxed structure and ground state", "method": {"name": "RPBE", "program": "dft", "in_general": "The crystal is relaxed with density functional theory in a plane-wave PAW code, using RPBE, a GGA functional, with spin. DFT starts from a learned potential's guess (PET-MAD or PET-OMat) where that lies near the starting structure, and from the starting structure too where the guess goes far. A few collinear magnetic orders are tried wherever a moment survives, and the relaxation keeps the starting symmetry unless such an order lowers it. All this is at 0 K, for perfectly ordered crystals, without zero-point energy, spin–orbit coupling, a Hubbard U or long-range dispersion forces."}, "structure": {"cell": {"a": 6.028}, "sites": [["Ni", "8c", 0.25, 0.25, 0.25], ["Ta", "4a", 0, 0, 0], ["Al", "4b", 0.5, 0.5, 0.5]], "relaxed_in": "RPBE", "starting_structure": "a calculated one from the Materials Project", "before_relaxation": {"space_group": "Fm-3m", "cell": {"a": 5.935}, "sites": [["Ni", "8c", 0.25, 0.25, 0.25], ["Ta", "4a", 0, 0, 0], ["Al", "4b", 0.5, 0.5, 0.5]]}}, "values": {"volume_Å3_per_atom": 13.69, "density_g_per_cm3": 9.87, "formation_energy_eV_per_atom": -0.452, "band_gap_eV": 0.0, "magnetic_order": "none"}, "notes_on_the_results": {"notes": ["Relaxed Ni₂TaAl: space group Fm-3m, 4 atoms in the primitive cell, 13.69 Å³ per atom, 9.87 g/cm³", "Neighbours: Ni has 4 Al at 2.61 Å, 4 Ta at 2.61 Å and 6 Ni at 3.01 Å. Ta has 8 Ni at 2.61 Å and 6 Al at 3.01 Å. Al has 8 Ni at 2.61 Å and 6 Ta at 3.01 Å.", "Formation energy: −0.452 eV per atom, from ferromagnetic fcc Ni (space group Fm-3m), bcc Ta (space group Im-3m) and fcc Al (space group Fm-3m).", "Magnetism: no moments. No lower state came from starting with parallel spins.", "Band gap (RPBE): none, so it is a metal. The density of states at the Fermi level, averaged over about 0.1 eV, is 0.57 per eV per atom."]}, "run_times": {"this_calculation": ["RPBE single point, 4 runs (4 atoms): from 3 s (6×6×6 k-mesh, spin-polarised) to 3 s (8×8×8 k-mesh, spin-polarised, light settings) on 4 vCPUs (AMD EPYC), summing to 12 s.", "RPBE relaxation, 2 runs (4 atoms): 4 s (9×9×9 k-mesh, 5 steps) and 13 s (16×16×16 k-mesh, 4 steps) on 4 vCPUs.", "RPBE single point with band energies (4 atoms, 9×9×9 k-mesh, bands at 145 k-points): 4 s on 4 vCPUs (AMD EPYC).", "Together these used 2.2 vCPU-minutes."]}}